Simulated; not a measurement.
{"formula": "Co2FeGe", "space_group": "Fm-3m", "property": "core-level shift in X-ray photoemission", "of": {"line": "Ge 3d", "reference": "germanium, in space group 227"}, "method": {"name": "r²SCAN without spin–orbit coupling, with a core electron lifted to the Fermi level on one atom in a supercell of 32 atoms, and the valence electrons relaxed (ΔSCF). Our own script subtracts the reference crystal's result", "program": "VASP 6.6.1, with our DFT code and pydefect 0.10.1 for a charged supercell's images", "known_error": "Our only tests on magnets were ten lines of Fe, Co, Ni, NiO, Co₃Sn₂S₂, CuBi₂O₄ and VN (to which r²SCAN gives moments), of which divalent Cu's lay 1.5 eV below the measured one, and the others from 0.7 below to 0.4 above, while in ionic oxides without moments most lines were about 1 eV too high."}, "notes": ["The reference is counted from its valence band's top, so the shift is higher than it would be from its Fermi level, by up to its gap. The reference's hole is corrected for its periodic images, and that is subtracted with it.", "A positive shift is a higher binding energy than the reference's. The initial-state part is from the level's depth in the ground state, and the screening part is positive where the hole is screened less well than in the reference. Satellites, vibrations and surfaces are left out.", "The level's depth is from the crystal's own cell, and the screening part from two runs of the supercell with the same settings, with the hole and without. There the hole's atom is a species of its own, and the others may have softer PAW files.", "The reference was calculated at its measured structure.", "The remaining notes are on the crystal's structure and ground state.", "r²SCAN can give a metal moments that are too large, or that the real one lacks, and can choose the wrong order."], "values": {"binding_energy_from_the_fermi_level_eV": 29.22, "binding_energy_shift_eV": -0.14, "initial_state_part_eV": 0.22, "screening_part_eV": -0.36, "counted_from": "the Fermi level", "reference_counted_from": "the valence band's top"}, "structure": {"cell": {"a": 5.703}, "sites": [["Co", "8c", 0.25, 0.25, 0.25], ["Fe", "4a", 0, 0, 0], ["Ge", "4b", 0.5, 0.5, 0.5]], "relaxed_in": "r²SCAN", "starting_structure": "a calculated one from the Materials Project"}, "ground_state": {"method": "r²SCAN", "program": "our DFT code", "energy_above_hull_meV_per_atom": 0, "magnetic_order": "ferromagnetic"}, "notes_on_the_results": {"notes": ["The spins were started in the crystal's ferromagnetic order. The reference, germanium, is calculated with no moments allowed, so any shift includes what the moments themselves do."]}, "run_times": {"this_property": ["Our DFT code, r²SCAN DFPT permittivity and Born charges with their ground state (2 atoms, 9×9×9 k-mesh, 9×9×9 k-mesh for the density and further k-points of its own for the field's response): 6 s on 4 vCPUs (AMD EPYC).", "pydefect, image-charge correction: 3 s on 4 vCPUs (AMD EPYC).", "Its runs, timed or not, include those on its reference."]}}